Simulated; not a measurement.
{"formula": "Ba6Ru3O14", "space_group": "P3", "property": "Mössbauer parameters", "of": {"nucleus": "99Ru"}, "method": {"name": "r²SCAN", "program": "dft", "known_error": "In our tests its isomer shifts missed 11 measured ones by 0.06 mm/s on average, of a range of 1.9."}, "notes": ["The parameters are for atoms at rest. Velocities are for the γ ray of 89.4 keV. The coupling is eQVzz, for the excited level's tabulated quadrupole moment Q of +231 mb (Stone, IAEA, INDC(NDS)-0833, 2021). A site's number counts its element's sites in the structure's order.", "The hyperfine field rests on the calculated magnetic order, leaves out its orbital and dipolar parts, which can be as large, and isn't given as a value. In our tests on two oxides, with parallel spins, it was 0.9 and 2.9 times the measured one.", "The isomer shift is against Ru metal, from the density at the nucleus by a straight line that is fitted to the measured shifts of 11 sites. Four of those are complex ions, which we calculated in salts of our own choice. We haven't compared this nucleus's calculated couplings with measured ones.", "The gradients are those of the magnetic state, whose order, uneven filling of the orbitals or slight distortion can give a site a gradient or an asymmetry that the structure's symmetry forbids.", "The gradient at Ru depends on how its open d shell is filled, which spin–orbit coupling, left out here, can change. In our tests on four salts of Fe with nearly degenerate d orbitals, the splittings were mostly 1.6 to 3 times too large.", "The remaining notes are on the crystal's structure and ground state.", "Without a U, r²SCAN can turn an insulating oxide or halide with moments into a metal.", "r²SCAN can give a metal moments that are too large, or that the real one lacks, and can choose the wrong order."], "caution": "The crystal's structure or ground state is in some doubt; see the notes after the results.", "values": {"sites": {"Ru1": {"isomer_shift_mm_per_s": 0.2, "quadrupole_coupling_mm_per_s": -0.74, "Vzz_1e21_V_per_m2": -9.6, "asymmetry": 0.42, "Vzz_axis": "at 63° to its shortest bond (to O)", "contact_hyperfine_field_T": null}, "Ru2": {"isomer_shift_mm_per_s": 0.34, "quadrupole_coupling_mm_per_s": -0.34, "Vzz_1e21_V_per_m2": -4.42, "asymmetry": 0.09, "Vzz_axis": "at 55° to its shortest bond (to O)", "contact_hyperfine_field_T": null}, "Ru3": {"isomer_shift_mm_per_s": -0.02, "quadrupole_coupling_mm_per_s": 0.23, "Vzz_1e21_V_per_m2": 3.03, "asymmetry": 0.1, "Vzz_axis": "along c", "contact_hyperfine_field_T": null}}, "mean_isomer_shift_mm_per_s": 0.17}, "structure": {"cell": {"a": 9.549, "c": 5.228}, "sites": [["Ba", "3d", 0.0096, 0.4399, 0], ["Ba", "3d", 0.3122, 0.2261, 0.465], ["Ru", "1a", 0, 0, 0.0238], ["Ru", "1b", "1/3", "2/3", 0.5598], ["Ru", "1c", "2/3", "1/3", 0.7047], ["O", "1a", 0, 0, 0.6836], ["O", "1b", "1/3", "2/3", 0.2195], ["O", "3d", 0.0549, 0.1949, 0.1644], ["O", "3d", 0.1997, 0.7297, 0.6879], ["O", "3d", 0.4681, 0.2713, 0.9133], ["O", "3d", 0.5276, 0.1348, 0.5017]], "relaxed_in": "r²SCAN", "starting_structure": "a calculated one from the Alexandria database"}, "ground_state": {"method": "r²SCAN", "program": "dft", "energy_above_hull_meV_per_atom": 99, "magnetic_order": "ferrimagnetic", "kind_of_order_is_decided_in_this_method": false}, "notes_on_the_results": {"notes": ["At Ru1 the calculation gives a contact hyperfine field of size 18.8 T.", "At Ru2 the calculation gives a contact hyperfine field of size 24.3 T.", "At Ru3 the calculation gives a contact hyperfine field of size 45.1 T.", "By Löwdin's projections, Ru1's d orbitals hold 6.13 electrons, and dxy + dx²−y² − (dxz + dyz)/2 − dz² is −0.36, with z along the axis of Vzz; Ru2's d orbitals hold 6.06 electrons, and dxy + dx²−y² − (dxz + dyz)/2 − dz² is −0.13, with z along the axis of Vzz; Ru3's d orbitals hold 6.02 electrons, and dxy + dx²−y² − (dxz + dyz)/2 − dz² is −0.01, with z along the axis of Vzz. These counts move charge from anions to cations, so they compare only between sites with like neighbours, and to about 0.03 electron. A positive imbalance makes Vzz more positive, but uneven p orbitals, which aren't counted, often outweigh it.", "The remaining notes are on the crystal's structure and ground state.", "A distortion to a lower symmetry strains the crystal by up to 0.6% and shifts atoms by up to 0.08 Å, which is averaged out in the structure that is given.", "The ground state's Fermi level lies about 0.1 eV above a gap of about 0.5 eV, with 1 electron between them for every 23 atoms, and about 0.5 eV below a gap of about 0.3 eV, with 3 holes between them for every 23 atoms.", "The ground state leaves out spin–orbit coupling, which is strong on Ru, and can change or remove the moments, and with them the order and any gap."]}, "run_times": {"this_property": ["r²SCAN single point with electric field gradients, 2 runs (46 atoms, spin-polarised): 9.5 min (80 k-points) and 17 min (144 k-points) on 16 vCPUs.", "r²SCAN single point (46 atoms, 144 k-points, spin-polarised): 31 min on 16 vCPUs (Intel Xeon).", "Together these used 16 vCPU-hours."]}}